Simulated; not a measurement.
{"formula": "Ti6NbIn3", "space_group": "P2_1/m", "property": "relaxed structure and formation energy", "method": {"name": "r²SCAN", "program": "dft", "known_error": "On alloys and other crystals with few anions or none in our tests, it missed measured formation enthalpies by 0.05 eV per atom and volumes by 1.5% on average. Its competing phases and elements may have used any of our builds. Put on one zero, their energies agreed within 0.13 meV per atom in nine of ten, but about one magnetic run in fifty ended in another state."}, "notes": ["The hull is built from a list of measured and predicted phases of these elements, in the same method. Most of those were relaxed by a learned potential and then loosely by DFT, which in a few left the potential's cell as it was.", "In our tests the cohesive energies of 22 transition metals missed by 0.4 eV per atom on average, and a compound carries its elements' errors in proportion.", "The states at the Fermi level are averaged over about 0.1 eV.", "A label such as Ti1 counts that element's sites, in the structure's order.", "The formation energy is relative to ω-Ti (lower in r²SCAN than its usual form), bcc Nb and tetragonal In.", "Our list of phases has no other structure of this formula, so none was compared.", "r²SCAN can give a metal moments that are too large, or that the real one lacks, and can choose the wrong order."], "values": {"formation_energy_eV_per_atom": -0.194, "energy_above_hull_meV_per_atom": 22, "cohesive_energy_eV_per_atom": 4.37, "band_gap_eV": 0.0, "states_at_fermi_level_per_eV_per_atom": 0.63, "unenhanced_sommerfeld_coefficient_mJ_per_K2_per_mol_of_atoms": 1.49, "density_g_per_cm3": 6.49, "volume_Å3_per_atom": 18.54, "magnetic_order": "ferrimagnetic", "kind_of_order_is_decided_in_this_method": true, "net_moment_μB_per_formula_unit": 2.39, "dimensions_of_bonding": 3, "is_polar": false, "nearest_neighbours_Å": {"Ti–Nb": 2.73, "Ti–Ti": 2.82, "Ti–In": 2.83}, "neighbours": {"Ti1": "1 Nb at 2.73 Å, 4 In (1 at 2.83, 1 at 2.84 and 2 at 2.85 Å) and 7 Ti at 2.88 to 3.31 Å", "Ti2": "8 Ti at 2.82 to 2.97 Å, 4 In (3 at 3.19 and 1 at 3.28 Å) and 2 Nb at 3.40 Å", "Ti3": "3 Nb (2 at 2.78 and 1 at 2.86 Å), 6 Ti at 2.82 to 3.42 Å and 4 In (1 at 2.88 and 3 at 3.00 Å)", "Ti4": "7 In at 2.93 to 2.98 Å and 7 Ti at 2.96 to 3.55 Å", "Ti5": "1 Nb at 2.75 Å, 5 Ti (2 at 2.84, 1 at 3.19 and 2 at 3.25 Å) and 5 In (1 at 2.87, 3 at 2.92 and 1 at 2.96 Å)", "Ti6": "3 Nb (2 at 2.79 and 1 at 2.86 Å), 7 Ti at 2.85 to 3.46 Å and 4 In (2 at 2.93, 1 at 2.98 and 1 at 3.03 Å)", "Nb": "10 Ti (8 at 2.73 to 2.86 and 2 at 3.40 Å), 2 In at 3.20 and 3.30 Å and 2 Nb at 3.39 Å", "In1": "8 Ti at 2.84 to 2.96 Å, 1 Nb at 3.20 Å and 2 In at 3.22 Å", "In2": "9 Ti at 2.92 to 3.28 Å, 4 In (2 at 3.22 and 2 at 3.44 Å) and 1 Nb at 3.30 Å", "In3": "11 Ti at 2.83 to 3.19 Å"}, "lowest_mixture_of_other_formulas": [{"formula": "Ti3NbIn2", "space_group": "Cmmm", "share_of_atoms": 0.6, "formation_energy_eV_per_atom": -0.23, "structure_is_from": "Alexandria"}, {"formula": "Ti3In", "space_group": "I4/mmm", "share_of_atoms": 0.4, "formation_energy_eV_per_atom": -0.197, "structure_is_from": "the Materials Project"}], "energy_above_that_mixture_meV_per_atom": 22}, "structure": {"cell": {"a": 8.124, "b": 4.726, "c": 10.093, "beta": 106.89}, "sites": [["Ti", "2e", 0.0537, 0.25, 0.3853], ["Ti", "2e", 0.1537, 0.25, 0.6931], ["Ti", "2e", 0.2297, 0.25, 0.9842], ["Ti", "2e", 0.4564, 0.25, 0.5863], ["Ti", "2e", 0.6635, 0.25, 0.1965], ["Ti", "2e", 0.8714, 0.25, 0.8072], ["Nb", "2e", 0.9488, 0.25, 0.1022], ["In", "2e", 0.3446, 0.25, 0.2825], ["In", "2e", 0.5516, 0.25, 0.8946], ["In", "2e", 0.7693, 0.25, 0.4935]], "relaxed_in": "r²SCAN", "before_relaxation": {"source": "a calculated one from the Alexandria database", "space_group": "P2_1/m", "cell": {"a": 8.161, "b": 4.712, "c": 10.05, "beta": 106.07}, "sites": [["Ti", "2e", 0.0425, 0.25, 0.387], ["Ti", "2e", 0.1565, 0.25, 0.6956], ["Ti", "2e", 0.2288, 0.25, 0.9847], ["Ti", "2e", 0.4491, 0.25, 0.5946], ["Ti", "2e", 0.6618, 0.25, 0.2039], ["Ti", "2e", 0.8743, 0.25, 0.8113], ["Nb", "2e", 0.9474, 0.25, 0.1027], ["In", "2e", 0.3408, 0.25, 0.2878], ["In", "2e", 0.5521, 0.25, 0.8989], ["In", "2e", 0.7654, 0.25, 0.5014]]}}, "notes_on_the_results": {"notes": ["DFT reaches this structure both by itself and after a learned potential has taken the relaxation's first steps. No distortion of lower symmetry was looked for, except any that an order of spins or orbitals brings, so the crystal may be unstable against one."]}, "run_times": {"relaxation_and_ground_state": ["The learned potential PET-MAD, first guess at the structure, which DFT may not use (20 atoms): 14 s on 4 vCPUs (Intel Xeon).", "r²SCAN single point (20 atoms, 32 k-points, spin-polarised): 49 s on 4 vCPUs (Intel Xeon).", "r²SCAN single point, 52 runs: from 12 s (20 atoms, 120 k-points, light settings) to 4.9 min (40 atoms, 144 k-points, spin-polarised) on 16 vCPUs, summing to 77 min.", "r²SCAN relaxation, 5 runs (spin-polarised): from 18 s (20 atoms, 48 k-points, 5 steps) to 3.0 min (40 atoms, 60 k-points, 6 steps) on 16 vCPUs, summing to 9.1 min.", "r²SCAN single point (20 atoms, 30 k-points, spin-polarised): 2.6 min on 4 vCPUs (Intel Xeon).", "r²SCAN single point (20 atoms, 120 k-points, spin-polarised, light settings): 3.3 min on 16 vCPUs (Intel Xeon).", "r²SCAN single point with band energies (20 atoms, 288 k-points, bands at 191 k-points, spin-polarised): 3.7 min on 16 vCPUs (Intel Xeon).", "Together these used 25 vCPU-hours."]}}